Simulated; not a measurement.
{"formula": "Au2Br3Cl", "space_group": "P-1", "property": "orbital make-up of the electronic states", "method": {"name": "r²SCAN+rVV10, with Löwdin's projections of the states", "program": "our DFT code", "known_error": "In our tests on 61 crystals, our DFT code and VASP agreed within 0.05 eV on a centre and 1 point on a share nine times in ten, but another choice of orbitals often changes a share by 10 to 60% of itself, and typically moves a centre by 0.1 eV, or by 0.3 for an early metal's d and 0.7 for a metal's p."}, "notes": ["Our DFT code projects the states on free atoms' orbitals, made orthogonal by Löwdin's method, and our own script averages over energy, so counts and shares are approximate.", "A shell's centre is the mean energy of the middle 80% of its filled states, over all its element's atoms, and its marks are the means around their 10% and 90% points. Its count includes its share of the bonds, so a formally empty shell has one too.", "Energies are from the valence-band top, and states are counted down to −12 eV, or −17 for Br 4p and Cl 3p. A shell may have gaps between its marks, so its centre is a mean and needn't be a level. Weight in a distant band can pull a mark far out, and the centre too.", "The shares of the highest filled and the lowest empty state are means over any states that are degenerate with them. Those within 0.3 eV can differ, since a flatter band nearby can outweigh that state.", "The rest of the states lies in shells that aren't named, such as most elements' outer s, or in no orbital, as between the atoms. Most metals' empty p shells aren't projected on, so their neighbours' counts and shares take in part of that weight.", "These states are calculated without spin–orbit coupling, which would split Au 5d and Br 4p."], "caution": "The crystal's structure or ground state is in some doubt; see the notes after the results.", "values": {"filled_shells": {"Au 5d": {"electrons_per_atom": 9.4, "centre_eV": -3.52, "lower_mark_eV": -5.9, "upper_mark_eV": -1.2}, "Br 4p": {"electrons_per_atom": 5.2, "centre_eV": -3.01, "lower_mark_eV": -6.0, "upper_mark_eV": -0.7}, "Cl 3p": {"electrons_per_atom": 5.4, "centre_eV": -2.64, "lower_mark_eV": -5.5, "upper_mark_eV": -1.2}}, "shares_within_0.3_eV_of_the_valence_band_top_percent": {"Au 5d": 42, "Br 4p": 39, "Cl 3p": 7, "the rest": 13}, "shares_within_0.3_eV_of_the_conduction_band_bottom_percent": {"Br 4p": 50, "Au 5d": 31, "Cl 3p": 15, "the rest": 4}, "shares_of_the_highest_filled_state_percent": {"Au 5d": 41, "Br 4p": 37, "Cl 3p": 7, "the rest": 15}, "shares_of_the_lowest_empty_state_percent": {"Br 4p": 47, "Au 5d": 34, "Cl 3p": 14, "the rest": 4}}, "structure": {"cell": {"a": 3.914, "b": 7.856, "c": 11.43, "alpha": 83.53, "beta": 70.7, "gamma": 82.58}, "sites": [["Au", "2i", -0.1093, -0.0002, 0.3938], ["Au", "2i", 0.1672, 0.6601, 0.8734], ["Br", "2i", 0.0445, 0.6297, 0.1069], ["Br", "2i", 0.2589, 0.6916, 0.646], ["Br", "2i", 0.1187, 0.7012, 0.3834], ["Cl", "2i", 0.3904, 0.9188, 0.8648]], "relaxed_in": "r²SCAN+rVV10", "starting_structure": "a calculated one from the Alexandria database"}, "ground_state": {"method": "r²SCAN+rVV10", "program": "our DFT code", "energy_above_hull_meV_per_atom": 46, "magnetic_order": "none"}, "notes_on_the_results": {"notes": ["The remaining notes are on the crystal's structure and ground state.", "The crystal's relaxation moved far from the starting structure.", "In r²SCAN+rVV10, a gap as narrow as this crystal's is often half the real one, or less."]}, "run_times": {"this_property": ["Our DFT code, r²SCAN+rVV10 single point with density of states (12 atoms, 96 k-points, 588-point k-mesh for the density of states): 56 s on 16 vCPUs (Intel Xeon)."]}}